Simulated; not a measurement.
{"formula": "SrAl2SnS6", "space_group": "C2/c", "property": "Mössbauer parameters", "of": {"nucleus": "119Sn"}, "method": {"name": "r²SCAN+rVV10", "program": "dft", "known_error": "In our tests its isomer shifts missed 27 measured ones by 0.12 mm/s on average, and its splittings were typically a quarter off, and too large for tin(II)."}, "notes": ["The parameters are for atoms at rest. Velocities are for the γ ray of 23.87 keV. The splitting has the sign of eQVzz, for the excited level's tabulated quadrupole moment Q of −132 mb (Stone, IAEA, INDC(NDS)-0833, 2021).", "The isomer shift is against CaSnO₃ or SnO₂, from the density at the nucleus by a straight line that is fitted to the measured shifts of 27 sites. How well it ranks similar crystals hasn't been tested.", "Spin–orbit coupling is left out, which can move the gradients at and beside Sn. In our tests it moved some heavy elements' by next to nothing, and Bi's in Bi₂Se₃ by over half.", "Where the asymmetry is near 1, the signs and Vzz's axis say little.", "The remaining notes are on the crystal's structure and ground state.", "The gap in r²SCAN+rVV10 is typically 20 to 30% too narrow, by our tests."], "caution": "The crystal's structure or ground state is in some doubt; see the notes after the results.", "values": {"sites": {"Sn": {"isomer_shift_mm_per_s": 1.25, "quadrupole_splitting_mm_per_s": -0.45, "Vzz_1e21_V_per_m2": 4.79, "asymmetry": 0.96, "Vzz_axis": "along b"}}}, "structure": {"cell": {"a": 12.603, "b": 10.926, "c": 6.844, "beta": 107.04}, "sites": [["Sr", "4e", 0, 0.1713, 0.25], ["Al", "8f", 0.2078, 0.0922, 0.7697], ["Sn", "4e", 0, 0.6014, 0.25], ["S", "8f", 0.1039, 0.4078, 0.1369], ["S", "8f", 0.1442, 0.2774, 0.6475], ["S", "8f", 0.134, 0.0401, 0.0136]], "relaxed_in": "r²SCAN+rVV10", "starting_structure": "a calculated one from the Alexandria database"}, "ground_state": {"method": "r²SCAN+rVV10", "program": "dft", "energy_above_hull_meV_per_atom": 64, "magnetic_order": "none"}, "notes_on_the_results": {"notes": ["By Löwdin's projections, Sn's valence shell holds 1.19 s and 1.91 p electrons, of which the p orbital along the axis of Vzz holds 0.62 electrons, and the two across it 0.64 each on average. These counts move charge from anions to cations, so they compare only between sites with like neighbours, and to about 0.03 electron. In our tests an imbalance of under 0.2 electron followed the gradient poorly. In a few test crystals an s electron was worth about +3.6 mm/s of shift, and a p electron −0.4.", "The remaining notes are on the crystal's structure and ground state.", "The crystal's relaxation moved far from the starting structure."]}, "run_times": {"this_property": ["r²SCAN+rVV10 single point with electric field gradients (20 atoms, 90 k-points): 11 s on 16 vCPUs (AMD EPYC).", "r²SCAN+rVV10 single point (20 atoms, 90 k-points): 18 s on 16 vCPUs (AMD EPYC).", "Together these used 7.7 vCPU-minutes."]}}